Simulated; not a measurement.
{"formula": "In2GaSn", "space_group": "P4/mmm", "property": "optical response and colour of a metal", "method": {"name": "r²SCAN", "program": "dft", "known_error": "In our tests on 21 metals, its reflectance near 633 nm missed the measured one by 4 percentage points in the median, but by 19 to 28 in copper, TiN and AuAl₂, and in an earlier test by 38 in VN."}, "notes": ["The spectrum is that of independent particles, without local fields or spin–orbit coupling. The free electrons' damping isn't calculated, but taken as 0.1 eV. The transitions between bands are smeared by 0.1 eV, and their lifetimes, which would smooth peaks and dips, are left out.", "A reflectance is a flat surface's at normal incidence, and the colour is that of its mirror reflection in daylight. They and ε are means over polarisations. The film is free-standing and has that mean ε, and the sunlight is AM1.5G. The sphere is far smaller than the wavelength, and a value for a range is a mean over photon energy.", "The lowest plasmon is taken as the first energy at which ε₁ rises through zero with an ε₂ under 2, or under 5 if that zero is sharp. The strongest peak of energy loss can lie far higher. Over 8 eV ε₁ often grazes zero, so the plasmon can be many eV wide, and another zero could have counted. Its energy hasn't been tested against measurement.", "The remaining notes are on the crystal's structure and ground state.", "r²SCAN puts grey tin, the reference for Sn, about 0.1 eV per atom too far below white tin, the metal (against the real difference in Mehl et al., arXiv:2010.07168). So a metal's formation energy can be about 0.1 eV too high for each Sn atom, as our fit to measured intermetallics also finds, with a wide scatter. That changes its energy above the hull only where elemental Sn is a competing phase."], "caution": "The crystal's structure or ground state is in some doubt; see the notes after the results.", "structure": {"cell": {"a": 4.364, "c": 5.183}, "sites": [["In", "2e", 0, 0.5, 0.5], ["Ga", "1a", 0, 0, 0], ["Sn", "1c", 0.5, 0.5, 0]], "relaxed_in": "r²SCAN", "starting_structure": "a calculated one from the Alexandria database"}, "values": {"unscreened_plasma_energy_of_free_electrons_eV": 9.77, "least_unscreened_plasma_energy_over_polarisations_eV": 9.55, "polarisation_of_plasmon_and_onset": "none, as they are those of the mean ε", "lowest_plasmon_eV": 12.08, "interband_onset_eV": null, "reflectance_percent": {"450 nm": 88, "550 nm": 89, "633 nm": 88, "650 nm": 87}, "permittivity_at_633_nm": {"ε1": -47, "ε2": 24}, "interband_ε2": {"0.5 eV": 95, "0.75 eV": 59, "1 eV": 45, "1.25 eV": 42, "1.5 eV": 46, "2 eV": 21, "3 eV": 6.0, "5 eV": 1.3}, "plasmonic_quality_−ε1/ε2_at_633_nm": 1.9, "colour_CIELAB": {"L*": 95, "a*": 0, "b*": 0, "C*": 1}, "sunlight_absorbed_by_an_opaque_piece_percent": 12, "daylight_through_a_10_nm_film_percent": 11, "width_of_hyperbolic_range_eV": 0.0, "absorption_of_a_small_sphere_in_water_um2_per_um3": {"400 to 700 nm": 3.8, "700 to 1350 nm": 1.3}, "mean_interband_ε2_from_800_to_2500_nm": 54}, "ground_state": {"method": "r²SCAN", "program": "dft", "energy_above_hull_meV_per_atom": 120, "magnetic_order": "none"}, "notes_on_the_results": {"notes": ["The free electrons' plasma energy is 9.77 eV (9.9 across c and 9.6 along c). With the transitions between bands, the lowest plasmon lies at 12.08 eV, where the mean ε₁ rises through zero and ε₂, with the free electrons' part, is 0.11.", "The mean ε₂ of the transitions between bands is already over 1 at 0.3 eV, the lowest energy that is looked at, so no onset is given. A clear window, in which it stays under 1 just above the plasmon, is looked for only where the plasmon lies under 5 eV.", "The absorption of a small sphere of it in water has no strong, clear peak between 0.5 and 5 eV, but rises to 53 μm² per μm³ by 5 eV. The sphere's plasmon needs ε₁ near −3.5 and a small ε₂.", "The remaining notes are on the crystal's structure and ground state.", "The crystal's relaxation moved far from the starting structure."]}, "run_times": {"this_property": ["r²SCAN single point with independent-particle optics (4 atoms, 588 k-points, 294-point k-mesh for the optics, 57 bands, k·p interpolation between the k-points): 37 s on 4 vCPUs (AMD EPYC)."]}}